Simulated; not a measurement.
{"film": "amorphous InGaZnO₄ (cooled at 3 K/ps)", "defect": "none", "method": "Plane-wave PAW DFT in VASP 6.6.1, with the potentials In_d, Ga_d_GW, Zn, O and H, at 450 eV, in a periodic amorphous cell of about 72 metal atoms, made self-consistent at the one k-point (¼, ¼, ¼). Each run begins with a rough one in PBEsol, which in a charged cell gives a BRMIX warning, as it starts from neutral atoms. Every run is a single point at a structure that r²SCAN relaxed in our DFT code, in a cell that a learned potential had quenched. r²SCAN and LAK are meta-GGAs, and HSE06 is a screened hybrid. A shift is a core electron's binding energy, as XPS sees it, less its element's mean in the perfect cell. An initial-state shift has no hole, and is that of the depth of r²SCAN's 1s level, for the metals too. A shift with the hole comes from the cost in total energy of taking an electron from one atom's O 1s, In 3d, Ga 2p or Zn 2p shell and out of the cell, while the valence electrons relax, without spin, and the atoms and the other core electrons are held. That cost less the 1s level's depth is set against its mean over eight O, or two atoms of that metal, drawn at random from the perfect cell, and the difference is added to the initial-state shift. So a cell's drawn atoms of one element have the same mean shift in every method, and the methods' agreement on the metals is partly by construction. The crystals were relaxed in r²SCAN in VASP, and then run likewise. In, Ga and Zn count as bonded to O within 2.65, 2.35 and 2.5 Å, and to H within 2.45, 2.2 and 2.25, and H to O within 1.3.", "film's_making": "The film is modelled by 8 cubic, periodic and stoichiometric cells of 168 atoms, with no surface and no hydrogen of their own. A learned potential cooled each from a melt, at 3 K/ps from 1,900 to 700 K, at no pressure. r²SCAN relaxed the cells to zero pressure, though a cube keeps a shear stress of about 1 GPa, and aged them: it put a vacancy (neutral, and +2) or a proton at each O, or a hydride beside each metal atom, relaxed, undid that and relaxed again, and kept any form that was over 0.04 eV lower with no O–O or metal–metal bond. A wider search can still find lower ones. A sputtered or ALD film isn't made so, and its structure may differ.", "known_errors": "An initial-state shift can have the wrong sign beside a defect: in our first 450 or so defects, r²SCAN's hole added 0.4 to 1.0 eV at a hydroxyl, and took 0.3 to 1.0 eV from a metal with trapped electrons, 0.2 ± 0.1 from a hydride's metal and 0.1 ± 0.2 from an O beside a vacancy. Beside a charged defect that was alone, with no free carriers, the shifts would be roughly 0.2 eV higher for each positive charge and lower for each negative one, which can be 100% of them, and that isn't added. The few drawn atoms leave the zero of the shifts with a hole unsure by about 0.04 eV, or 8% of a shift of 0.5 eV. In five defects' cells, a cutoff of 600 eV or four k-points moved r²SCAN's shifts by at most 0.01 eV, or 2% of their mean size. Between gases, such shifts were within about 5% of those of PySCF with all electrons, though each metal had only two or three gases. No larger cell was tried, and no second code has repeated a film.", "lab_check": "Against hydroxyls' measured O 1s shifts in eight crystalline hydroxides and oxyhydroxides, r²SCAN's were 14% (0.16 eV) off on average, mostly too small, which passes our bar of 25%. LAK's and HSE06's were 12% off. In amorphous InGaZnO₄, ZnGa₂O₄ and ZnAl₂O₄, seven separations of O 1s from a metal's line, less the same in that metal's own oxide, were 92% (0.23 eV) off in r²SCAN, which misses that bar, though the sources themselves scatter by 0.1 to 0.3 eV. The shifts of metal–metal bonds in GaSe and InSe had the right sign and were 33% too small, but are too few for a test. No shift at a vacancy or a hydride was checked.", "series": "XPS shifts: perfect cells of amorphous InGaZnO₄ (cooled at 3 K/ps)", "cell": {"name": "cell 2", "atoms": "In24 Ga24 Zn24 O96", "side_Å": 12.95, "film's_density_g/cm³": 5.88}, "atoms": [{"line": "In 3d of atom 2", "neighbours": "O at 2.06, 2.07, 2.09, 2.19 and 2.23 Å; nearest metal Zn at 3.00 Å", "initial-state_shift_in_r²SCAN_eV": -0.09, "shift_with_the_hole_eV": {"r²SCAN": -0.07, "LAK": -0.07, "HSE06": -0.08}}, {"line": "In 3d of atom 18", "neighbours": "O at 2.07, 2.09, 2.10, 2.10 and 2.24 Å; nearest metal Zn at 3.10 Å", "initial-state_shift_in_r²SCAN_eV": -0.07, "shift_with_the_hole_eV": {"r²SCAN": -0.08, "LAK": -0.08, "HSE06": -0.08}}, {"line": "Ga 2p of atom 36", "neighbours": "O at 1.81, 1.83, 1.86 and 1.88 Å; nearest metal In at 2.91 Å", "initial-state_shift_in_r²SCAN_eV": -0.22, "shift_with_the_hole_eV": {"r²SCAN": -0.23, "LAK": -0.24, "HSE06": -0.23}}, {"line": "Ga 2p of atom 39", "neighbours": "O at 1.81, 1.83, 1.86 and 1.97 Å; nearest metal Zn at 2.87 Å", "initial-state_shift_in_r²SCAN_eV": -0.15, "shift_with_the_hole_eV": {"r²SCAN": -0.14, "LAK": -0.13, "HSE06": -0.14}}, {"line": "Zn 2p of atom 50", "neighbours": "O at 1.87, 1.95, 2.02 and 2.13 Å; nearest metal Ga at 2.71 Å", "initial-state_shift_in_r²SCAN_eV": 0.35, "shift_with_the_hole_eV": {"r²SCAN": 0.38, "LAK": 0.39, "HSE06": 0.39}}, {"line": "Zn 2p of atom 55", "neighbours": "O at 1.89, 1.91, 1.98 and 2.09 Å; nearest metal Zn at 2.68 Å", "initial-state_shift_in_r²SCAN_eV": -0.45, "shift_with_the_hole_eV": {"r²SCAN": -0.47, "LAK": -0.49, "HSE06": -0.49}}, {"line": "O 1s of atom 78", "neighbours_(and_how_many_O_each_metal_has)": "Ga at 1.88 Å (4 O), In at 2.22 Å (6 O), In at 2.28 Å (5 O), In at 2.31 Å (6 O)", "initial-state_shift_in_r²SCAN_eV": 0.11, "shift_with_the_hole_eV": {"r²SCAN": 0.05, "LAK": 0.07, "HSE06": 0.05}}, {"line": "O 1s of atom 97", "neighbours_(and_how_many_O_each_metal_has)": "Zn at 1.95 Å (4 O), In at 2.01 Å (4 O), In at 2.09 Å (5 O)", "initial-state_shift_in_r²SCAN_eV": -0.14, "shift_with_the_hole_eV": {"r²SCAN": -0.23, "LAK": -0.25, "HSE06": -0.22}}, {"line": "O 1s of atom 118", "neighbours_(and_how_many_O_each_metal_has)": "Zn at 1.95 Å (4 O), Ga at 1.97 Å (4 O), Zn at 2.02 Å (4 O), Zn at 2.18 Å (5 O)", "initial-state_shift_in_r²SCAN_eV": 0.36, "shift_with_the_hole_eV": {"r²SCAN": 0.31, "LAK": 0.31, "HSE06": 0.29}}, {"line": "O 1s of atom 132", "neighbours_(and_how_many_O_each_metal_has)": "Zn at 2.03 Å (4 O), In at 2.14 Å (5 O), In at 2.16 Å (5 O), In at 2.20 Å (6 O)", "initial-state_shift_in_r²SCAN_eV": 0.7, "shift_with_the_hole_eV": {"r²SCAN": 0.51, "LAK": 0.51, "HSE06": 0.55}}, {"line": "O 1s of atom 142", "neighbours_(and_how_many_O_each_metal_has)": "Ga at 1.87 Å (4 O), Zn at 1.99 Å (4 O), In at 2.04 Å (5 O)", "initial-state_shift_in_r²SCAN_eV": 0.12, "shift_with_the_hole_eV": {"r²SCAN": 0.19, "LAK": 0.18, "HSE06": 0.19}}, {"line": "O 1s of atom 145", "neighbours_(and_how_many_O_each_metal_has)": "Ga at 1.84 Å (4 O), Ga at 1.86 Å (4 O), In at 2.19 Å (5 O)", "initial-state_shift_in_r²SCAN_eV": 0.18, "shift_with_the_hole_eV": {"r²SCAN": 0.39, "LAK": 0.4, "HSE06": 0.41}}, {"line": "O 1s of atom 159", "neighbours_(and_how_many_O_each_metal_has)": "Ga at 1.90 Å (4 O), Zn at 1.99 Å (4 O), Zn at 2.19 Å (5 O), In at 2.25 Å (6 O)", "initial-state_shift_in_r²SCAN_eV": 0.52, "shift_with_the_hole_eV": {"r²SCAN": 0.45, "LAK": 0.46, "HSE06": 0.45}}, {"line": "O 1s of atom 167", "neighbours_(and_how_many_O_each_metal_has)": "Ga at 1.80 Å (4 O), Zn at 1.92 Å (4 O), In at 2.09 Å (6 O)", "initial-state_shift_in_r²SCAN_eV": -0.3, "shift_with_the_hole_eV": {"r²SCAN": -0.12, "LAK": -0.1, "HSE06": -0.14}}], "initial-state_shifts_of_all_its_atoms_in_r²SCAN_eV": {"In": {"atoms": 24, "standard_deviation": 0.26, "least": -0.36, "most": 0.68, "mean_by_neighbours,_where_three_or_more_have_them": {"the 10 with 5 O": 0.08, "the 11 with 6 O": -0.13}}, "Ga": {"atoms": 24, "standard_deviation": 0.2, "least": -0.36, "most": 0.45, "mean_by_neighbours,_where_three_or_more_have_them": {"the 21 with 4 O": 0.02, "the 3 with 5 O": -0.14}}, "Zn": {"atoms": 24, "standard_deviation": 0.33, "least": -0.96, "most": 0.73, "mean_by_neighbours,_where_three_or_more_have_them": {"the 20 with 4 O": -0.01, "the 4 with 5 O": 0.03}}, "O": {"atoms": 96, "standard_deviation": 0.36, "least": -0.7, "most": 0.99, "mean_by_neighbours,_where_three_or_more_have_them": {"the 4 with Ga2Zn": -0.11, "the 6 with GaZn2": -0.16, "the 3 with GaZn3": 0.46, "the 12 with In2Ga": -0.2, "the 7 with In2GaZn": -0.07, "the 3 with In2Zn": -0.39, "the 6 with In2Zn2": 0.01, "the 3 with In3": -0.57, "the 5 with In3Ga": 0.17, "the 4 with In3Zn": 0.17, "the 9 with InGa2": -0.01, "the 3 with InGa2Zn": 0.19, "the 14 with InGaZn": -0.19, "the 10 with InGaZn2": 0.33}}}, "mean_binding_energy_of_O_1s_less_a_metal_line's,_less_the_same_in_its_crystalline_oxide_eV": {"In 3d, against In₂O₃": {"r²SCAN": 0.17, "LAK": 0.2, "HSE06": 0.14}, "Ga 2p, against β-Ga₂O₃": {"r²SCAN": -0.3, "LAK": -0.27, "HSE06": -0.28}, "Zn 2p, against ZnO": {"r²SCAN": -0.43, "LAK": -0.38, "HSE06": -0.39}}, "mean_seconds_for_one_hole_on_16_vCPUs,_with_the_last_two_starting_from_r²SCAN's_orbitals": {"the start in PBEsol": 282, "r²SCAN": 474, "LAK": 536, "HSE06": 2876}, "run_times": ["r²SCAN ground state, with core levels and field gradients, in VASP (168 atoms): 777 s on 16 vCPUs (AMD EPYC).", "single points with a core hole in r²SCAN, then LAK, then HSE06, in VASP, 14 runs (168 atoms): 2,347 to 5,400 s each on 16 vCPUs (AMD EPYC, Intel Xeon).", "LAK ground state, with core levels and field gradients, in VASP (168 atoms): 940 s on 16 vCPUs (AMD EPYC).", "HSE06 ground state, with core levels and field gradients, in VASP (168 atoms): 4,500 s on 16 vCPUs (AMD EPYC)."]}